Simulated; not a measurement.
{"formula": "Cu2ZnO4", "space_group": "I4_1/a", "property": "refractive index and optical absorption", "method": {"name": "r²SCAN by independent particles, moved to HSE06's gap, without excitons, local fields, phonons or spin–orbit coupling", "program": "dft"}, "notes": ["The onsets share the error of HSE06's gap. In our one test on a compound with trivalent Cu, Ag or Au, the mixed-valent AgO, HSE06's gap was a few tenths of an eV narrower than the measured one, though it often overstates other metals' gaps between d levels.", "Coordinates of k are in the reciprocal axes of the conventional cell.", "The remaining notes are on the crystal's structure and ground state.", "The gap of an oxide of Zn, Cd, In or tetravalent Sn in r²SCAN is often half the real one."], "caution": "Some of these results are doubtful; see the notes after them.", "values": {"refractive_index_at_long_wavelengths": 2.95, "electronic_permittivity": 8.67, "refractive_index_at_589_nm": 4.41, "refractive_index_at_589_nm_by_polarisation": {"across c": 4.5, "along c": 4.21}, "birefringence_at_long_wavelengths": 0.285, "birefringence_at_589_nm": 0.291, "abbe_number": null, "onset_of_direct_absorption_at_1_per_μm_eV": 2.04, "onset_above_band_gap_eV": 0.34, "onset_of_direct_absorption_at_10_per_μm_eV": 2.09, "direct_absorption_at_589_nm_per_μm": 11, "efficiency_of_an_ideal_solar_cell_0.5_μm_thick_by_direct_absorption_percent": 17.4}, "structure": {"origin_choice": 2, "cell": {"a": 5.924, "c": 8.123}, "sites": [["Cu", "8c", 0, 0, 0], ["Zn", "4b", 0, 0.25, 0.625], ["O", "16f", 0.0654, 0.0016, 0.2213]], "relaxed_in": "r²SCAN", "starting_structure": "a calculated one from the Materials Project"}, "ground_state": {"method": "r²SCAN", "program": "dft", "energy_above_hull_meV_per_atom": 79, "magnetic_order": "none"}, "notes_on_the_results": {"notes": ["The shift to HSE06's gap, of 1.44 eV, is probably set by d or f levels. It would then be false for the other transitions, and this spectrum far from the real one.", "Every transition is moved up by 1.44 eV, which makes the least direct gap 2.04 eV, as in HSE06. The band gap in HSE06 is 1.70 eV, and without phonons nothing is absorbed between the two.", "The transition across r²SCAN's least direct gap, at a point near k = (0.13, 0.06, 0.44), is weak: its Kane energy 2|p|²/m is 0.02 eV, as a mean over polarisations (0.00 across c and 0.05 along c). The first transition at that point whose mean Kane energy is 1 eV or more lies 2.78 eV higher. But absorption is strong just above that gap, so the transition across the least direct gap doesn't describe the edge.", "Up to 9 eV, the mean ε₂, smoothed by 0.1 eV, has peaks of 11 at 2.7 eV, 11 at 4.2 eV, 2.5 at 7.1 eV and 2.2 at 8.5 eV.", "Light of 589 nm lies above the direct gap, so the index there is the real part of a complex one, which we haven't tested and which can change fast with the wavelength. The mean index doesn't rise from 656 nm to 486, where it is 3.68 and 3.67, so it has no Abbe number.", "Sunlight (AM1.5G) offers 22.4 mA/cm² above the band gap of 1.70 eV, of which a film 500 nm thick on a mirror, with no reflection at its front, absorbs 13.6 by direct transitions. With only the radiative loss of a perfect absorber with that gap, a film's efficiency would be 17.4%. With so indirect a gap a real film also absorbs with a phonon's help, as silicon does, and could be far more efficient. That is as uncertain as the absorption near the edge.", "The shift exceeds the gap that it corrects, so the strength of the absorption near the edge is uncertain.", "If this gap lies between the filled and the empty d levels of Cu, HSE06 may overstate it, since in pyrite it sets such levels over 1 eV farther apart than GW does (Zhang and Jiang, 2021, Front. Chem. 9, 747972). The onsets would then be too high, and the index too low.", "In hindsight, the test on AgO probably shows no error of HSE06's.", "The remaining notes are on the crystal's structure and ground state.", "The crystal lies 79 meV per atom above another structure of this formula, one from the Materials Project in space group Fd-3m."], "on_the_method": {"known_error": "In our test on pyrite, in which so large a shift was set by d levels, this method put the edge of absorption over 1 eV too high."}}, "run_times": {"this_property": ["HSE06 single point with band energies (14 atoms, 5×5×5 k-mesh, bands at 6 k-points): 28 s on 16 vCPUs (AMD EPYC).", "r²SCAN single point with independent-particle optics (14 atoms, 6×6×6 k-mesh, 109 bands, k·p interpolation between the k-points): 37 s on 4 vCPUs (AMD EPYC).", "r²SCAN single point with independent-particle optics (14 atoms, 6×6×6 k-mesh, 1 k-point for the optics, 18 empty bands): 18 s on 4 vCPUs (AMD EPYC).", "Together these used 11 vCPU-minutes."]}}